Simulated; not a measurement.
{"formula": "CuAsF6", "space_group": "C2/m", "property": "spin–orbit splittings at the band edges", "method": {"name": "r²SCAN with spin–orbit coupling", "program": "dft", "known_error": "In our tests on 11 semiconductors with no atom heavier than tellurium, r²SCAN's split-off energies were typically 5% under the measured ones (in Carrier and Wei, arXiv:cond-mat/0403409), while its gaps are usually too narrow, and its spin splittings have had only one test against measurement (Sakano et al., arXiv:1205.3005)."}, "notes": ["The bands, and so the gap, were made self-consistent with spin–orbit coupling, with no atom moved.", "The crystal has an inversion, which with time reversal keeps every level twofold, so no band's spins are split.", "Coordinates of k are in the reciprocal axes of the conventional cell.", "The remaining notes are on the crystal's structure and ground state.", "r²SCAN puts Cu's and Ag's filled d levels too high, so such a compound's gap is typically 1 to 2 eV too narrow, and can close."], "structure": {"cell": {"a": 9.121, "b": 5.528, "c": 5.29, "beta": 124.75}, "sites": [["Cu", "2a", 0, 0, 0], ["As", "2d", 0, 0.5, 0.5], ["F", "4i", 0.2744, 0, 0.3806], ["F", "8j", 0.051, 0.2734, 0.7756]], "relaxed_in": "r²SCAN", "starting_structure": "a calculated one, made by putting other elements into a structure from the Materials Project or the Crystallography Open Database and relaxing it with the learned potential PET-OMat"}, "values": {"r²SCAN_gap_without_the_coupling_eV": 0.06, "r²SCAN_gap_with_the_coupling_eV": 0.05, "valence_top_at": "near k = (0.83, 0, 0)", "conduction_bottom_at": "Γ", "valence_spin_splitting_meV": 0, "valence_spin_splitting_coefficient_α_eV_Å": 0, "conduction_spin_splitting_meV": 0, "conduction_spin_splitting_coefficient_α_eV_Å": 0}, "ground_state": {"method": "r²SCAN", "program": "dft", "energy_above_hull_meV_per_atom": 98, "magnetic_order": "none"}, "notes_on_the_results": {"notes": ["Without the coupling, neither edge is a threefold level that lies clear of the other bands, so no split-off energy is given."]}, "run_times": {"this_property": ["r²SCAN+SOC single point with band energies (8 atoms, 252 k-points, with a search for the band edges over many further k-points): 13 s on 16 vCPUs (AMD EPYC)."]}}